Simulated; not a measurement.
{"formula": "Y12In3Al", "space_group": "P4/mmm", "property": "Bader charges", "method": {"name": "r²SCAN, with Bader's analysis of the density", "program": "our DFT code", "known_error": "In our tests on over 100 crystals, our DFT code's and VASP's mean charges of an element differed by 0.01 e in the median, and by about 0.3 e at most, in perchlorates, where our DFT code's match a calculation with all the electrons."}, "notes": ["Sites are numbered by element in the order of the structure's list, and are given only where an element's atoms differ by 0.05 e or more.", "A Bader charge is not an oxidation state: in a salt it's usually smaller, and in an alloy it also counts how the atoms share the space.", "Our own script averages the atoms' charges, and gives any maximum of the density on a bond between two like atoms of a non-metal or metalloid to those atoms.", "Electrons between the atoms, as in an electride, count as an atom's unless the density has a maximum there.", "The remaining notes are on the crystal's structure and ground state.", "r²SCAN can give a metal moments that are too large, or that the real one lacks, and can choose the wrong order."], "values": {"mean_charges_e": {"Y": 0.77, "In": -2.3, "Al": -2.28}, "charges_of_unlike_sites_e": {"Y1": 0.78, "Y2": 0.6, "Y3": 0.82, "Y4": 0.76, "Y5": 0.78}, "mean_basin_volumes_Å3": {"Y": 23.7, "In": 44.2, "Al": 41.5}}, "structure": {"cell": {"a": 4.857, "c": 19.426}, "sites": [["Y", "1a", 0, 0, 0], ["Y", "1b", 0, 0, 0.5], ["Y", "2g", 0, 0, 0.2518], ["Y", "4i", 0, 0.5, 0.1259], ["Y", "4i", 0, 0.5, 0.3782], ["In", "1c", 0.5, 0.5, 0], ["In", "2h", 0.5, 0.5, 0.2515], ["Al", "1d", 0.5, 0.5, 0.5]], "relaxed_in": "r²SCAN", "starting_structure": "a calculated one from the Alexandria database"}, "ground_state": {"method": "r²SCAN", "program": "our DFT code", "energy_above_hull_meV_per_atom": 43, "magnetic_order": "ferromagnetic"}, "run_times": {"this_property": ["Our DFT code, r²SCAN single point with Bader charges (16 atoms, 484 k-points, spin-polarised): 80 s on 16 vCPUs (AMD EPYC)."]}}